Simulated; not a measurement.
{"formula": "SbPS4", "space_group": "P2_1/m", "property": "relaxed structure and formation energy", "method": {"name": "r²SCAN+rVV10", "program": "dft", "known_error": "On crystals of molecules or chains in our tests, it missed measured formation enthalpies by 0.07 eV per atom and volumes by 3% on average. Its competing phases and elements may have used any of our builds. Put on one zero, their energies agreed within 0.13 meV per atom in nine of ten, but about one magnetic run in fifty ended in another state."}, "notes": ["DFT took every step of the relaxation. No distortion of lower symmetry was looked for, except any that an order of spins or orbitals brings, so the crystal may be unstable against one.", "The values with spin–orbit coupling rest on a further run, with no atom moved. All the others leave it out.", "The hull is built from a list of measured and predicted phases of these elements, in the same method. Most of those were relaxed by a learned potential and then loosely by DFT, which in a few left the potential's cell as it was.", "A label such as S1 counts that element's sites, in the structure's order.", "The gap in r²SCAN+rVV10 is typically 20 to 30% too narrow, by our tests."], "structure": {"cell": {"a": 5.763, "b": 8.346, "c": 6.222, "beta": 90.95}, "sites": [["Sb", "2e", 0.0928, 0.25, 0.1986], ["P", "2e", 0.8489, 0.25, 0.6599], ["S", "2e", 0.199, 0.25, 0.5934], ["S", "2e", 0.7021, 0.25, 0.3513], ["S", "4f", 0.2524, 0.5631, 0.158]], "relaxed_in": "r²SCAN+rVV10", "before_relaxation": {"source": "a calculated one from the Open Quantum Materials Database", "space_group": "P2_1/m", "cell": {"a": 6.024, "b": 8.388, "c": 6.266, "beta": 91.8}, "sites": [["Sb", "2e", 0.0551, 0.25, 0.1883], ["P", "2e", 0.8553, 0.25, 0.6615], ["S", "2e", 0.1852, 0.25, 0.5871], ["S", "2e", 0.6911, 0.25, 0.3622], ["S", "4f", 0.2361, 0.5635, 0.1521]]}}, "values": {"formation_energy_eV_per_atom": -0.24, "energy_above_hull_meV_per_atom": 78, "cohesive_energy_eV_per_atom": 3.35, "band_gap_eV": 1.47, "gap_is_direct": false, "least_direct_gap_eV": 1.67, "density_g_per_cm3": 3.12, "volume_Å3_per_atom": 24.94, "magnetic_order": "none", "formation_energy_with_spin_orbit_eV_per_atom": -0.235, "band_gap_with_spin_orbit_eV": 1.44, "least_direct_gap_with_spin_orbit_eV": 1.6, "dimensions_of_bonding": 1, "is_polar": false, "nearest_neighbours_Å": {"P–S": 2.02, "Sb–S": 2.46}, "neighbours": {"Sb": "4 S (1 at 2.46, 1 at 2.52 and 2 at 2.78 Å) [SbS₄, with angles of 80, 91, 110 and 140°]", "P": "4 S (2 at 2.02, 1 at 2.07 and 1 at 2.08 Å)", "S1": "1 P at 2.07 Å and 1 Sb at 2.52 Å (P–S–Sb 88°)", "S2": "1 P at 2.08 Å and 1 Sb at 2.46 Å (P–S–Sb 90°)", "S3": "1 P at 2.02 Å and 1 Sb at 2.78 Å (P–S–Sb 125°)"}, "lowest_mixture_of_other_formulas": [{"formula": "P4S10", "space_group": "P-1", "share_of_atoms": 0.583, "formation_energy_eV_per_atom": -0.209, "structure_is_from": "the Materials Project"}, {"formula": "Sb2S3", "space_group": "Pnma", "share_of_atoms": 0.417, "formation_energy_eV_per_atom": -0.319, "structure_is_from": "the Materials Project"}], "energy_above_that_mixture_meV_per_atom": 16, "lower_form_from_a_second_start": {"space_group": "P2_1/m", "cell": {"a": 7.01, "b": 6.549, "c": 6.277, "beta": 93.82}, "sites": [["Sb", "2e", -0.0934, 0.25, 0.2015], ["P", "2e", 0.7958, 0.25, 0.7056], ["S", "2e", 0.0755, 0.25, 0.6368], ["S", "2e", 0.6179, 0.25, 0.434], ["S", "4f", 0.2606, 0.5079, 0.0988]]}}, "measured": ["Measured on SbPS4 (P-1): volume 25.58 Å³/atom (293 K, diffraction)."], "notes_on_the_results": {"notes": ["Through its 4 S, Sb shares an edge with 1 P, and corners with 2 P. Through its 4 S, P shares an edge with 1 Sb, and corners with 2 Sb.", "The strongest bonds, judged by their lengths, form chains, and the shortest contact between those is S–S at 3.29 Å.", "Started from a learned potential's guess instead, DFT relaxes the crystal into another form, with space group P2_1/m and 23.96 Å³ per atom, which is 34 meV per atom lower.", "Neighbours in that form: Sb has 6 S at 2.57 to 3.11 Å [2 more S at 3.43 Å]. P has 4 S (2 at 2.04 and 2 at 2.06 Å). S1 has 1 P at 2.04 Å and 1 Sb at 2.90 Å (P–S–Sb 82°). S2 has 1 P at 2.04 Å and 1 Sb at 2.57 Å (P–S–Sb 91°). S3 has 1 P at 2.06 Å and 2 Sb at 2.67 and 3.11 Å. The shortest Sb–P distance is 3.16 Å.", "In that form the strongest bonds, judged by their lengths, form chains, and the shortest contact between those is Sb–S at 3.11 Å.", "The other values and the later notes are of the crystal, and not of that form.", "The formation energy is relative to rhombohedral Sb, black P (measured enthalpies usually start from red P or else from white P, which lies higher) and orthorhombic S₈.", "The crystal lies 78 meV per atom above another structure of this formula, a measured one (COD 4101248) in space group P-1. That structure has a formation energy of −0.318 eV per atom and 25.7 Å³ per atom, and is listed with 72 atoms in its primitive cell. On its own mesh of k-points, that structure's gap is 2.2 eV in r²SCAN+rVV10.", "No moments survive from a start with parallel spins.", "The band gap is indirect, from a point near k = (0.49, 0.45, −0.5) to a point near k = (0.43, 0, 0.49). The least direct gap lies at a point near k = (0.5, 0.44, −0.5). Here k is in the reciprocal axes of the conventional cell."]}, "run_times": {"relaxation_and_ground_state": ["The learned potential PET-MAD, first guess at the structure, which DFT may not use (12 atoms): 18 s on 4 vCPUs (AMD EPYC).", "r²SCAN+rVV10 single point, 3 runs (12 atoms): from 5 s (24 k-points) to 14 s (36 k-points, spin-polarised) on 4 vCPUs (AMD EPYC), summing to 33 s.", "r²SCAN+rVV10 relaxation, 5 runs (12 atoms): from 6 s (128 k-points, 2 steps) to 11 s (36 k-points, 9 steps) on 16 vCPUs (AMD EPYC), summing to 45 s.", "r²SCAN+rVV10 single point with band energies, 3 runs (12 atoms, 36 k-points): from 7 s (bands at 100 k-points) to 18 s (bands at 47 k-points) on 16 vCPUs, summing to 32 s.", "r²SCAN+rVV10 single point with band energies (12 atoms, 36 k-points, bands at 23 k-points): 13 s on 4 vCPUs (AMD EPYC).", "r²SCAN+rVV10+SOC single point with band energies (12 atoms, 24 k-points, bands at 17 k-points): 9 s on 16 vCPUs (AMD EPYC).", "Together these used 27 vCPU-minutes."]}}